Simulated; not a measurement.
{"formula": "CsNpCl6", "space_group": "R-3m", "property": "magnetic ground state among collinear orders", "method": {"name": "r²SCAN+rVV10", "program": "dft", "known_error": "On compounds of Ce, Yb and the actinides in our tests, it told rightly whether a magnet has a net moment or is an antiferromagnet in 29 of 41, and gave moments to 30 of 43 that have no magnetic order."}, "notes": ["The moments are spins alone, and a site's is that within a sphere whose radius is about 0.4 of its atom's shortest bond.", "The values with spin–orbit coupling rest on a further run, with no atom moved and the spins started along c. All the others leave it out. A small change in an actinide's spin doesn't show that the coupling matters little.", "A partly filled 5f shell has several states in r²SCAN, and a calculation can end in one that is up to 0.1 eV per atom above the lowest, with another gap and another ranking of the magnetic orders.", "The moments on neptunium are the spins alone, without the orbital moment, which opposes the spin and is usually as large or larger. The real moments on neptunium, and their order, may be quite different, or they may vanish.", "r²SCAN puts the filled 5f levels of neptunium too high and the empty ones too low, so the real gap may be much wider than r²SCAN's, as it was by 1.5 to 2 eV in our tests of three dioxides.", "With spin–orbit coupling a gap in r²SCAN+rVV10 is usually too narrow, so it needn't be nearer the real one than the gap without."], "caution": "Some of these results are doubtful; see the notes after them.", "values": {"magnetic_order": "antiferromagnetic", "kind_of_order_is_decided_in_this_method": true, "net_moment_μB_per_formula_unit": 0.0, "site_moments_μB": {"Np": [2.15, -2.15], "Cl": [0.05, -0.05]}, "with_spin_orbit": {"sizes_of_spin_moments_μB": {"Np": 1.98}}, "without_it_on_the_same_k_points": {"sizes_of_spin_moments_μB": {"Np": 2.15}}, "list_of_orders": [{"order": "the ground state's order (spins opposed in 2/3 of the Np–Np pairs at 6.96 Å and 2/3 at 7.56 Å)", "energy_meV_per_magnetic_atom": -1.3}, {"order": "spins opposed in 2/3 of the Np–Np pairs at 6.96 Å and 1/3 at 7.56 Å", "energy_meV_per_magnetic_atom": -1.3}, {"order": "parallel spins", "energy_meV_per_magnetic_atom": 0}, {"order": "spins opposed in none of the Np–Np pairs at 6.96 Å and all at 7.56 Å", "energy_meV_per_magnetic_atom": 0.0}]}, "structure": {"cell": {"a": 6.959, "c": 19.218}, "sites": [["Cs", "3a", 0, 0, 0], ["Np", "3b", 0, 0, 0.5], ["Cl", "18h", 0.1685, 0.8315, 0.4231]], "relaxed_in": "r²SCAN+rVV10", "starting_structure": "a calculated one from the Alexandria database"}, "ground_state": {"method": "r²SCAN+rVV10", "program": "dft", "energy_above_hull_meV_per_atom": 36}, "notes_on_the_results": {"notes": ["By their coarse meshes of k-points, the list's energies can be several meV off.", "Another structure of this formula, one from Alexandria in space group R-3m too but with its atoms arranged differently, lies 28 meV per atom below the crystal.", "Spins are opposed in 2/3 of the Np–Np pairs at 6.96 Å and in 2/3 at 7.56 Å. The spins form alternating (012) layers, 5.1 Å apart. With its spins parallel, the net moment is 2.00 μB per formula unit, which counts the spin outside the spheres too.", "This is the lowest state found from five collinear starts. The list's distances and energies, per Np, are from rougher runs with fewer k-points, on the structure relaxed from parallel spins. With the full k-points, and relaxed only where that promised a gain, this state lies 1.3 meV per Np below parallel spins. Relaxing this order promised next to no gain, so its structure is the one to which the parallel start relaxed. The list leaves out the state without moments, which lies at +953."]}}